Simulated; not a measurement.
{"material": "amorphous SiO₂/largely crystalline HfO₂ with an oxide layer of 75% Nb and 25% Ta", "family": "dipole layers between amorphous silica and largely crystalline hafnia", "design": {"dopant": "Ta", "codopant": "Nb", "share": 75}, "added_cations_1e14_per_cm2": {"Nb": 5.44, "Ta": 1.81}, "method": "Learned potentials made this structure. NEP89 quenched the two films, and PET-MAD relaxed them, and then, with every mass set to 25 u, melted the middle of the stack at 5000 K, held it at 3200 K for 4.5 ps, cooled it to 1400 K in 9 ps and then to 100 K, and relaxed it. r²SCAN at 500 eV (PAW, Γ point, dipole correction) then relaxed it for up to 12 steps, towards 0.12 eV/Å. Atoms tagged 0 stayed where the potentials put them, and those tagged 2 moved as one body. The undoped stacks' and crystalline oxides' values were calculated beforehand in the DFT code, with the same PAW files. A threshold shift is the vacuum step of a blank, which is the same stack with a layer of HfO₂, less this stack's.", "check_against_measurements": "This method missed its check: for six elements, differences between mean shifts were 0.32 V off, where 0.25 was allowed and predicting no change gives 0.44. That supports a large change's direction, and not its size. The other quantities are unchecked. No measured shift was compared for Nb.", "limits": "There is no silicon channel, gate metal or fixed charge, and the layer was put at the interface by hand. The potentials have no explicit long-range electrostatics. PET-MAD's energies favour large dipoles more than r²SCAN's do, so it probably exaggerates differences between layers. The slab's free faces can set its gap. The melt's height is fixed by an assumed volume for each oxide, which the added thickness mostly repeats.", "note": "This is one small glass. Its step scatters from glass to glass by 0.6 to 1.2 V, depending on the layer, so only the mean of many is a prediction. A state's shares are as the DFT code divides it among the atoms, and another division would give other shares.", "zero_of_the_shifts": "The blank only adds HfO₂ to HfO₂, which should shift nothing, yet its vacuum step lies 0.26 ± 0.05 V from that of the stack with no layer, for an unknown cause. So the zero of these shifts is unsure by about that much, and those from the blank were mostly more negative than the measured ones.", "threshold_shift_of_all_cells_V": {"mean": -0.292, "standard_error": 0.065, "cells": 128, "mean_from_the_stack_with_no_layer": -0.027}, "r2SCAN": {"vacuum_step_hafnia_less_silica_eV": 0.795, "slab_gap_eV": 1.987, "highest_filled_state_shares": {"Si": 0.0, "O": 0.95, "Hf": 0.05, "Nb": 0.0, "Ta": 0.0}, "lowest_empty_state_shares": {"Si": 0.02, "O": 0.34, "Hf": 0.0, "Nb": 0.62, "Ta": 0.01}, "threshold_shift_V": -2.214, "largest_force_left_eV_per_angstrom": 0.102, "dopants": {"Nb": {"effective_coordination_number": 4.78, "oxygen_bond_angstrom": 1.916, "share_of_its_oxygens_on_Si": 0.42, "share_of_its_oxygens_on_Hf": 0.42}, "Ta": {"effective_coordination_number": 5.2, "oxygen_bond_angstrom": 1.961, "share_of_its_oxygens_on_Si": 0.2, "share_of_its_oxygens_on_Hf": 0.7}}, "Si_O_Si_bridges": 41, "oxygens_on_one_Si": 13, "O_O_bonds": 0}, "structure_from_the_learned_potentials": {"cell_angstrom": [10.5, 10.5, 30.0], "elements": "Si O O Si Si Si Si O O Si Si O Si O O O O O O Si O O Si O O O O Si O Si O Si O O O O O O Si O O O Si O Si O Si Si O Si O Si Si O O Si O O O O O O O Si O Si O O O O O O O O O Hf Hf Hf O O O Hf O Hf O Hf O Hf Hf Hf O O O Hf O O Hf Hf O O Hf Hf O O O Hf O O Hf O O Hf O O O O O Hf Hf O O Hf O O Hf O O Hf Hf O O O O O O O O O O O Hf O O O O O O O O Nb Ta O O O O O O O O O O Ta Nb O O O Nb O Nb Nb Nb O", "tags": "0001100000110101011101100110010111110111010011111000110111100100101010101212122222122221221121121121212111221112112121221122122221112112112111221111111111111111111111111111", "positions_angstrom": [[0.76, 0.581, 6.068], [4.452, 4.374, 8.234], [8.65, 3.185, 6.958], [3.366, 1.957, 11.316], [9.863, 5.186, 10.575], [4.683, 7.5, 6.768], [5.706, 1.906, 6.161], [0.191, 9.733, 6.775], [2.17, 0.05, 5.416], [8.631, 1.666, 6.368], [6.14, 8.625, 10.013], [4.469, 8.071, 10.604], [9.533, 9.768, 7.918], [2.468, 6.057, 15.865], [4.379, 6.017, 6.155], [0.695, 4.69, 11.407], [1.183, 1.844, 6.994], [0.746, 2.976, 13.499], [8.628, 4.91, 11.614], [8.281, 1.204, 13.504], [5.341, 3.475, 5.896], [4.145, 1.664, 12.729], [1.197, 9.195, 12.99], [3.704, 10.429, 7.671], [3.813, 7.754, 8.124], [6.976, 9.051, 11.262], [10.049, 6.781, 10.137], [9.352, 4.511, 7.561], [2.787, 3.875, 6.258], [4.066, 8.27, 12.315], [4.206, 8.718, 5.778], [7.747, 5.326, 12.926], [10.231, 9.516, 9.384], [7.669, 6.942, 12.82], [8.224, 4.846, 14.394], [4.985, 0.468, 15.194], [7.197, 1.58, 5.618], [5.737, 9.889, 9.095], [3.304, 4.243, 9.404], [2.703, 9.084, 12.342], [8.646, 0.603, 7.611], [3.704, 3.474, 10.769], [1.56, 3.396, 7.205], [2.054, 3.38, 8.75], [3.239, 7.373, 9.558], [4.983, 5.736, 15.176], [0.274, 8.254, 10.273], [0.555, 1.622, 12.642], [1.852, 8.088, 9.855], [7.62, 7.162, 7.916], [9.89, 1.242, 5.375], [4.726, 0.668, 8.701], [5.161, 1.609, 14.038], [1.752, 1.706, 11.475], [8.622, 8.436, 7.914], [1.156, 4.466, 12.992], [6.836, 7.27, 9.381], [3.992, 1.088, 10.07], [2.79, 4.432, 13.171], [9.582, 4.357, 9.157], [0.354, 4.46, 6.926], [0.188, 8.717, 11.812], [4.675, 0.869, 5.441], [4.265, 4.461, 6.61], [6.671, 1.616, 13.372], [3.661, 10.243, 6.046], [3.06, 5.802, 9.83], [8.454, 5.859, 7.332], [0.881, 8.1, 16.894], [5.608, 1.663, 7.778], [6.191, 4.755, 12.735], [6.298, 7.531, 7.03], [2.699, 3.624, 17.86], [6.597, 1.578, 24.622], [7.279, 10.308, 20.304], [5.158, 1.576, 23.097], [6.418, 8.648, 19.424], [10.414, 5.072, 23.092], [6.271, 10.325, 22.81], [9.041, 5.07, 24.561], [3.745, 6.832, 22.617], [10.409, 1.576, 23.094], [5.764, 2.118, 17.666], [5.156, 8.578, 23.102], [3.743, 10.33, 22.614], [7.744, 10.325, 24.195], [9.003, 3.316, 22.609], [3.662, 10.335, 20.548], [7.747, 6.824, 24.195], [7.747, 3.321, 24.193], [6.914, 8.32, 15.042], [5.176, 7.063, 18.736], [3.785, 8.582, 24.574], [1.302, 5.146, 19.004], [5.157, 5.308, 20.796], [8.997, 6.826, 22.61], [9.295, 10.342, 20.291], [8.1, 8.348, 16.723], [1.345, 8.577, 24.622], [5.089, 4.687, 17.641], [2.494, 6.826, 24.199], [9.181, 3.405, 20.331], [6.28, 3.324, 22.801], [10.204, 5.068, 20.982], [9.288, 7.117, 15.602], [1.675, 1.862, 18.34], [1.03, 3.324, 22.802], [6.602, 5.072, 24.622], [6.413, 1.491, 19.524], [2.744, 6.593, 18.418], [4.977, 10.395, 18.934], [2.496, 3.324, 24.196], [8.554, 5.126, 19.223], [6.305, 9.254, 17.393], [1.023, 6.826, 22.809], [4.998, 8.582, 20.957], [1.021, 10.327, 22.808], [9.19, 6.821, 20.397], [2.492, 10.327, 24.198], [9.037, 8.576, 24.565], [7.074, 3.326, 20.038], [3.724, 6.737, 20.436], [3.787, 1.577, 24.571], [3.752, 3.323, 22.613], [6.493, 5.297, 19.274], [6.272, 6.827, 22.811], [1.35, 5.074, 24.622], [10.408, 8.577, 23.094], [5.163, 5.074, 23.098], [4.194, 8.392, 16.148], [8.499, 1.43, 18.731], [7.183, 6.947, 20.317], [8.993, 10.327, 22.608], [1.139, 8.235, 14.246], [5.062, 1.391, 20.969], [6.597, 8.575, 24.625], [8.791, 10.196, 16.514], [3.364, 1.369, 17.07], [1.344, 1.58, 24.623], [0.36, 1.611, 16.813], [4.132, 6.55, 16.947], [2.364, 5.307, 20.576], [3.79, 5.075, 24.567], [9.037, 1.571, 24.568], [2.848, 9.58, 17.904], [4.757, 3.029, 14.909], [9.418, 1.606, 12.354], [0.907, 0.232, 13.403], [7.403, 6.249, 17.18], [0.787, 6.793, 15.483], [4.52, 10.037, 16.925], [0.333, 6.94, 19.146], [8.455, 8.461, 18.785], [8.314, 10.074, 13.466], [0.012, 5.274, 16.796], [9.962, 1.583, 20.97], [10.041, 8.613, 20.995], [0.514, 5.597, 13.908], [8.348, 3.436, 16.874], [0.372, 3.287, 19.081], [2.364, 1.165, 20.004], [4.376, 3.046, 16.906], [4.524, 5.086, 13.593], [5.195, 9.072, 13.072], [0.352, 10.199, 18.887], [8.751, 1.803, 14.902], [1.354, 8.632, 18.651], [4.042, 6.729, 12.751], [7.092, 8.672, 13.273], [9.063, 1.512, 16.799], [8.678, 5.161, 16.286], [2.487, 8.551, 20.298]]}, "structure_after_r2SCAN": {"cell_angstrom": [10.5, 10.5, 30.0], "elements": "Si O O Si Si Si Si O O Si Si O Si O O O O O O Si O O Si O O O O Si O Si O Si O O O O O O Si O O O Si O Si O Si Si O Si O Si Si O O Si O O O O O O O Si O Si O O O O O O O O O Hf Hf Hf O O O Hf O Hf O Hf O Hf Hf Hf O O O Hf O O Hf Hf O O Hf Hf O O O Hf O O Hf O O Hf O O O O O Hf Hf O O Hf O O Hf O O Hf Hf O O O O O O O O O O O Hf O O O O O O O O Nb Ta O O O O O O O O O O Ta Nb O O O Nb O Nb Nb Nb O", "tags": "0001100000110101011101100110010111110111010011111000110111100100101010101212122222122221221121121121212111221112112121221122122221112112112111221111111111111111111111111111", "positions_angstrom": [[0.76, 0.581, 6.068], [4.452, 4.374, 8.234], [8.65, 3.185, 6.958], [3.41, 2.009, 11.257], [9.913, 5.233, 10.535], [4.683, 7.5, 6.768], [5.706, 1.906, 6.161], [0.191, 9.733, 6.775], [2.17, 0.05, 5.416], [8.631, 1.666, 6.368], [6.158, 8.657, 9.937], [4.511, 8.127, 10.553], [9.533, 9.768, 7.918], [2.77, 6.2, 15.586], [4.379, 6.017, 6.155], [0.781, 4.754, 11.291], [1.183, 1.844, 6.994], [0.821, 3.111, 13.389], [8.699, 4.982, 11.577], [8.345, 1.464, 13.219], [5.341, 3.475, 5.896], [4.184, 1.734, 12.647], [1.297, 9.384, 12.858], [3.704, 10.429, 7.671], [3.813, 7.754, 8.124], [7.063, 9.216, 11.076], [10.077, 6.826, 10.077], [9.352, 4.511, 7.561], [2.787, 3.875, 6.258], [4.082, 8.459, 12.245], [4.206, 8.718, 5.778], [7.812, 5.56, 12.818], [10.252, 9.542, 9.359], [7.828, 7.161, 12.578], [8.277, 5.143, 14.298], [5.306, 0.722, 14.956], [7.197, 1.58, 5.618], [5.738, 9.878, 8.984], [3.302, 4.269, 9.389], [2.79, 9.392, 12.152], [8.646, 0.603, 7.611], [3.793, 3.497, 10.702], [1.56, 3.396, 7.205], [2.054, 3.38, 8.75], [3.266, 7.396, 9.567], [5.268, 5.997, 14.953], [0.306, 8.288, 10.25], [0.602, 1.784, 12.503], [1.881, 8.116, 9.836], [7.62, 7.162, 7.916], [9.89, 1.242, 5.375], [4.726, 0.668, 8.701], [5.327, 1.861, 13.812], [1.8, 1.811, 11.354], [8.622, 8.436, 7.914], [1.275, 4.589, 12.88], [6.83, 7.262, 9.368], [4.018, 1.075, 10.06], [2.906, 4.52, 13.013], [9.582, 4.357, 9.157], [0.354, 4.46, 6.926], [0.247, 8.791, 11.769], [4.675, 0.869, 5.441], [4.265, 4.461, 6.61], [6.764, 1.926, 13.02], [3.661, 10.243, 6.046], [3.077, 5.825, 9.823], [8.454, 5.859, 7.332], [1.195, 8.339, 16.65], [5.608, 1.663, 7.778], [6.233, 5.05, 12.543], [6.298, 7.531, 7.03], [2.944, 3.856, 17.596], [6.909, 1.896, 24.255], [7.554, 10.598, 19.964], [5.47, 1.895, 22.729], [6.698, 8.935, 19.102], [10.726, 5.39, 22.725], [6.583, 10.644, 22.442], [9.353, 5.389, 24.193], [4.057, 7.15, 22.25], [10.721, 1.894, 22.726], [5.985, 2.393, 17.355], [5.468, 8.896, 22.735], [4.055, 10.648, 22.247], [8.056, 10.643, 23.827], [9.315, 3.635, 22.242], [3.945, 10.64, 20.21], [8.059, 7.142, 23.828], [8.059, 3.64, 23.825], [7.114, 8.438, 14.824], [5.43, 7.366, 18.434], [4.097, 8.9, 24.207], [1.583, 5.384, 18.733], [5.457, 5.609, 20.451], [9.309, 7.145, 22.243], [9.566, 10.652, 19.943], [8.383, 8.645, 16.433], [1.657, 8.895, 24.254], [5.331, 4.954, 17.386], [2.806, 7.145, 23.832], [9.474, 3.704, 19.994], [6.592, 3.643, 22.434], [10.501, 5.366, 20.597], [9.543, 7.332, 15.413], [1.884, 2.066, 18.016], [1.342, 3.642, 22.434], [6.914, 5.391, 24.255], [6.694, 1.788, 19.181], [3.012, 6.851, 18.126], [5.265, 10.688, 18.604], [2.808, 3.642, 23.828], [8.878, 5.435, 18.796], [6.573, 9.514, 17.084], [1.335, 7.144, 22.441], [5.285, 8.894, 20.6], [1.333, 10.646, 22.441], [9.483, 7.133, 20.049], [2.804, 10.646, 23.831], [9.349, 8.895, 24.198], [7.396, 3.622, 19.663], [4.0, 7.01, 20.114], [4.099, 1.895, 24.204], [4.064, 3.641, 22.246], [6.779, 5.586, 18.932], [6.584, 7.146, 22.444], [1.662, 5.392, 24.254], [10.72, 8.895, 22.727], [5.475, 5.392, 22.731], [4.414, 8.675, 15.856], [8.764, 1.645, 18.356], [7.483, 7.233, 19.959], [9.305, 10.645, 22.24], [1.415, 8.403, 14.082], [5.348, 1.706, 20.599], [6.909, 8.894, 24.258], [9.081, 10.449, 16.109], [3.594, 1.624, 16.738], [1.656, 1.898, 24.256], [0.604, 1.923, 16.408], [4.414, 6.847, 16.686], [2.666, 5.566, 20.285], [4.102, 5.394, 24.2], [9.349, 1.889, 24.2], [3.118, 9.858, 17.668], [4.932, 3.3, 14.636], [9.505, 1.816, 12.085], [0.886, 0.388, 13.278], [7.567, 6.548, 16.944], [1.07, 6.962, 15.321], [4.76, 10.31, 16.662], [0.643, 7.209, 18.85], [8.771, 8.761, 18.462], [8.351, 10.336, 13.238], [0.288, 5.532, 16.6], [10.233, 1.891, 20.601], [10.384, 8.93, 20.593], [0.671, 5.772, 13.747], [8.612, 3.686, 16.622], [0.633, 3.531, 18.74], [2.645, 1.463, 19.683], [4.574, 3.333, 16.648], [4.602, 5.305, 13.461], [5.291, 9.2, 12.929], [0.648, 10.561, 18.525], [8.802, 2.1, 14.601], [1.595, 8.916, 18.419], [3.92, 6.938, 12.702], [7.199, 8.872, 13.083], [9.314, 1.772, 16.452], [8.894, 5.448, 16.16], [2.754, 8.835, 20.012]]}, "run_times": ["melt and quench of 2 cells with the learned potential PET-MAD, 64 runs (172 atoms): 2,526 to 6,703 s each on 4 vCPUs (AMD EPYC, Intel Xeon).", "r²SCAN relaxation, 128 runs (172 atoms): 105 to 1,336 s each on 16 vCPUs (AMD EPYC, Intel Xeon).", "HSE06 single point, 4 runs (172 atoms): 536 to 884 s each on 16 vCPUs (AMD EPYC)."]}